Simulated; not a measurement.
{"formula": "ThRuSi3", "space_group": "I4mm", "property": "electron–phonon coupling and superconductivity", "method": {"name": "Harmonic phonons and their coupling to the electrons by linear response in PBEsol, with spin–orbit coupling, and then the isotropic Eliashberg equations, with an assumed μ* of 0.13, the conventional value (arXiv:cond-mat/9604124), which we take at the phonons' root mean square energy", "program": "dft", "known_error": "In our tests on 11 heavy superconductors it gave 0.4 to 3.4 times the measured transition temperatures, and typically 0.8 times."}, "notes": ["The mesh of phonons stands for a supercell 12 Å wide. The electrons' smearing of 0.4 eV, with which the phonons were calculated, can hide a weak charge-density wave. For the sums over the Fermi surface, the phonons and their coupling were interpolated onto a much denser mesh.", "A transition temperature of zero means that none was found down to 0.1 K.", "Our own script gets the gap at 0 K, which is Δ and not 2Δ, from the isotropic transition by Mitrović's fit, the coherence length from that gap, and the penetration depth from λ and the plasma energy, as means over directions for a crystal without defects.", "It's in PBEsol since we don't run r²SCAN's linear response with spin–orbit coupling."], "caution": "Some of these results are doubtful; see the notes after them.", "values": {"electron_phonon_coupling_lambda": 0.38, "lambda_by_the_element_that_moves": {"Th": 0.08, "Ru": 0.09, "Si": 0.2}, "three_lowest_branches_share_of_lambda_percent": 21, "most_strongly_coupled_share_of_the_zone_that_gives_half_of_lambda_percent": 39, "superconducting_temperature_K": 0.24, "superconducting_temperature_at_other_mu_star_K": {"0.10": 0.63, "0.16": 0}, "superconducting_temperature_anisotropic_K": 0.25, "superconducting_temperature_by_mcmillans_formula_K": 0.29, "superconducting_temperature_by_allen_and_dynes_formula_K": 0.29, "superconducting_gap_meV": 0.036, "london_penetration_depth_nm": 65, "coherence_length_nm": 2000, "sommerfeld_coefficient_with_phonon_enhancement_mJ_per_K2_per_mol_of_formula_units": 6.2, "states_of_both_spins_at_fermi_level_per_eV_per_atom": 0.38, "plasma_energy_eV": 3.6, "root_mean_square_fermi_speed_1e6_m_per_s": 0.47, "coupling_weighted_logarithmic_mean_phonon_energy_meV": 20, "coupling_weighted_root_mean_square_phonon_energy_meV": 26, "lambda_times_mean_square_phonon_energy_meV2": 260, "phonon_energy_below_which_half_of_lambda_lies_meV": 19, "highest_phonon_energy_meV": 53}, "structure": {"cell": {"a": 4.228, "c": 9.903}, "sites": [["Th", "2a", 0, 0, 0], ["Ru", "2a", 0, 0, 0.3394], ["Si", "2a", 0, 0, 0.5766], ["Si", "4b", 0, 0.5, 0.232]], "relaxed_in": "r²SCAN", "starting_structure": "a calculated one from the Materials Project"}, "ground_state": {"method": "r²SCAN", "program": "dft", "energy_above_hull_meV_per_atom": 0, "magnetic_order": "none"}, "notes_on_the_results": {"notes": ["The values aren't for the structure given, but for the one to which it relaxes again in PBEsol without spin–orbit coupling, where its volume is 2.0% smaller.", "The anisotropic transition temperature is from equations that let the gap vary over the Fermi surface, and follow the density of states away from the Fermi level. At a quarter of that temperature, the middle 90% of the states at the Fermi level have gaps of 0.033 to 0.047 meV, a spread of 36% of their mean. With a transition under 1 K, that spread is unsure, and isn't among the values.", "With an eighth of the points on the mesh for the Fermi surface, λ comes out within 1%, and the transition within 0.1 K. The full mesh's density of states is within 3% of the converged one. The phonons' own mesh wasn't refined. At q = (0.5, 0, 0.5) in the reciprocal axes of the cell that is given, where a distortion would double the primitive cell, the phonons are merely interpolated, so an instability there could be missed."]}, "run_times": {"this_property": ["PBEsol single point, 2 runs (5 atoms): 3 s (128 k-points) and 5 s (1,125 k-points) on 4 vCPUs (AMD EPYC).", "PBEsol relaxation (5 atoms, 512 k-points, 6 steps): 17 s on 4 vCPUs (Intel Xeon).", "PBEsol+SOC DFPT electron–phonon coupling with its ground state, Boltzmann resistivity and Eliashberg equations (5 atoms, 432 k-points, 16-point q-mesh, 8,192-point fine k- and q-mesh): 80 min on 60 vCPUs (AMD EPYC).", "Together these used 80 vCPU-hours."]}}